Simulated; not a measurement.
{"formula": "NbSiAs", "space_group": "P4/nmm", "property": "dilute substitutional solute", "of": {"solute": "Co"}, "method": {"name": "r²SCAN supercell, relaxed in a fixed cell and corrected for its strain", "program": "dft", "known_error": "In pure non-magnetic metals, plain r²SCAN missed 22 measured heats of solution by 0.13 eV on average and up to 0.5, 32 changes of volume by 0.6 Å³ and up to 3.8, with transition metals' the worst, and 18 bindings with a vacancy by 0.07 eV and up to 0.2, and all three heats at saturation were 0.3 to 0.7 eV too high; no compound was checked."}, "notes": ["One atom of Co took the place of one of Si or Nb or As in a supercell of 48 atoms that repeats every 9.9 Å, and the atoms were relaxed in the fixed cell. Each of three unlike sites was calculated."], "structure": {"origin_choice": 2, "cell": {"a": 3.503, "c": 7.922}, "sites": [["Nb", "2c", 0.25, 0.25, 0.2542], ["Si", "2a", 0.75, 0.25, 0], ["As", "2c", 0.25, 0.25, 0.6134]], "relaxed_in": "r²SCAN", "starting_structure": "a measured one from the Crystallography Open Database"}, "values": {"replaces": "Si", "heat_of_solution_from_its_element_eV": 1.01, "chemical_potential_of_the_replaced_atom_for_that_heat_from_its_element_eV": -0.35, "heat_of_solution_at_saturation_eV": 1.62, "change_of_volume_Å3_per_solute_atom": -1.6, "solute_moment_μB": 1.2}, "ground_state": {"method": "r²SCAN", "program": "dft", "energy_above_hull_meV_per_atom": 0, "magnetic_order": "none"}, "notes_on_the_results": {"notes": ["Its heat of solution on Si is 1.01 eV, counted from ferromagnetic fcc Co (space group Fm-3m, lower in r²SCAN than its usual form). That is for the growth of the host that favours the solute most, with a chemical potential, counted from the element at 0 K, of −0.35 eV for Si, in equilibrium with solid NbAs from the Materials Project. The heat would be 1.21 eV on Nb and 1.94 eV on As, in the growth that favours each. So those differences needn't be site preferences. The Co prefers the site of Si to that of Nb by 0.54 eV where the host is grown poorest in Si, the site of Si to that of Nb by 0.03 eV where it is poorest in Nb, and the site of Si to that of Nb by 0.84 eV where it is poorest in As. At saturation the heat on Si is 1.62 eV, with chemical potentials, counted from the elements at 0 K, of −0.61 eV for Co and −0.35 eV for Si, in equilibrium with solid CoSi from the Materials Project and solid NbAs from the Materials Project. The higher the heat at saturation, the less dissolves. r²SCAN puts the magnetic metal Co too low in energy beside many of its compounds, so a heat that is counted from it may be some tenths of an eV too high, above all where the solute loses its moment.", "With the Co on Si, relaxing moves the nearest atoms: 4 Si by 0.10 Å inwards; 4 Nb by 0.04 Å outwards. The Co stays on the site, and as nearest neighbours has 4 Si at 2.38 Å and 4 Nb at 2.70 Å. By the cell's stress and the host's bulk modulus, each atom of Co would shrink the crystal by 1.6 Å³, or 10% of a mean atom's volume. The Co has a moment of 1.24 μB. A real solute's may fluctuate or be screened, which this calculation can't show, and its size and heat depend on it. The cell has a net moment of 1.53 μB, along the solute's.", "On Nb the Co would change the volume by −3.9 Å³, has next to no moment, and has 4 Si at 2.32 Å and 5 As at 2.81 to 3.35 Å. On As it would change the volume by −2.3 Å³, has a moment of 1.99 μB, and has 5 Nb at 2.73 to 2.77 Å and 4 As at 2.90 Å.", "No site between the atoms was calculated. Each cell was relaxed again after the Co had been pushed 0.3 Å off its place, so that no symmetry could hold it. That gained no more than 0.02 eV. A lower form may still have been missed. Zero-point motion and the entropy of vibrations are left out."]}, "run_times": {"this_property": ["Choice of a supercell: 3 s on 16 vCPUs (AMD EPYC).", "r²SCAN single point, 3 runs (6 atoms, 1,600 k-points): 13 to 16 s each on 4 vCPUs (AMD EPYC), summing to 44 s.", "r²SCAN single point, 6 runs (48 atoms): from 35 s (3×3×3 k-mesh, spin-polarised) to 2.1 min (200 k-points, spin-polarised) on 16 vCPUs (AMD EPYC), summing to 6.5 min.", "r²SCAN relaxation in a fixed cell, 13 runs (48 atoms, 3×3×3 k-mesh): from 17 s (4 steps) to 3.3 min (spin-polarised, 6 steps) on 16 vCPUs (AMD EPYC), summing to 16 min.", "Together these used 6.2 vCPU-hours.", "Its runs, timed or not, include those on the perfect crystal, but not any shared ones behind its elements' energies and its competing phases."]}}